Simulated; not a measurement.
{"material": "amorphous Ta₆₅Zr₂₇Si₈ oxide", "family": "amorphous high-κ oxides", "design": {"base": "Ta", "second": "Zr", "second_percent": 27, "third": "Si", "third_percent": 8, "fourth": null, "fourth_percent": 0, "nitrogen": 0}, "nominal_atomic_percent": {"O": 69.92, "Si": 2.41, "Ta": 19.55, "Zr": 8.12}, "method": "One cell of this glass, which learned potentials quenched from the melt and DFT then relaxed. One cell's values scatter about the glass's. Springs kept the hot anions from pairing. So fast a quench leaves more disorder than a real glass has, and the composition may really crystallise or unmix. VASP then calculated the cells in r²SCAN+rVV10 at one k-point, without spin. A cell counts as relaxed if no force is over 0.15 eV/Å. A learned potential proposes how the ions follow a strain or a field, and directions in which it slides are pinned. That can leave one cell's modulus a fifth too high. The moduli are Voigt's averages, an upper bound. Neighbours are counted within 1.32 times the cation's usual distance to its three nearest anions, and their means are over the cations. The mean bond length averages each kind of bond's median. The formation energy is from the elements' crystals and molecules, whose runs had their own cutoff and k-meshes, with no correction. The electrons' responses are plain r²SCAN's. The spectrum is of independent electrons on a finer mesh, with the empty bands raised by HSE06's shift. Tauc's line is fitted where α is 30,000 to 200,000 per cm, and no gap is given where it ends well below the cells' lowest transitions. The index is at 633 nm, from ε∞ in a finite field, with that spectrum's dispersion.", "check_against_measurements": {"summary": "Against measurements on dense films and bulk glasses of oxides and oxynitrides, this method's mean error, and its root-mean-square error in a change, were: density 1% low and 5% (45 cases); Young's modulus 18% low and 21% (29 cases); index 1% high and 3% (34 cases); dielectric constant κ 3% low and 37% (76 cases); Tauc gap 13% low and 23% (31 cases, and 1 with no value). Over amorphous materials of all sorts, they were 1% high and 2% for 50 bond lengths, and 1% high and 13% for 53 coordination numbers. No formation energy or thermal conductivity was compared.", "properties": {"density": {"bar": "met", "least_change_taken_as_resolved": "12%"}, "Young's modulus": {"bar": "missed, with an error in a change of 21% (23% among films), against a bar of 11% and 64% for predicting no change", "least_change_taken_as_resolved": "26%"}, "refractive index": {"bar": "missed, with an error in a change of 4.1% among films, against a bar of 3.5% and 19% for predicting no change", "least_change_taken_as_resolved": "7%"}, "dielectric constant κ": {"bar": "missed, with an error in a change of 37% (45% among films), against a bar of 15% and 90% for predicting no change", "least_change_taken_as_resolved": "57%"}, "Tauc gap": {"bar": "missed, with an error in a change of 23%, against a bar of 9% and 39% for predicting no change", "least_change_taken_as_resolved": "26%"}, "mean bond length": {"bar": "missed, with an error in a change of 2.7% among films, against a bar of 2% and 22% for predicting no change", "least_change_taken_as_resolved": "4%"}, "mean coordination number": {"bar": "missed, with an error in a change of 13% (15% among films), against a bar of 10% and 69% for predicting no change", "least_change_taken_as_resolved": "17%"}}}, "atoms_in_the_cell": {"O": 72, "Si": 3, "Ta": 20, "Zr": 8}, "density_g_per_cm3": 6.308, "youngs_modulus_gpa": 68.871, "mean_coordination": 5.323, "mean_bond_length_angstrom": 1.957, "formation_energy_ev_per_atom": -3.132, "static_dielectric_constant": 14.062, "refractive_index": 2.005, "tauc_gap_ev": 4.885, "bulk_modulus_gpa": 61.633, "shear_modulus_gpa": 26.212, "electronic_dielectric_constant": 3.875, "hse06_gap_between_levels_at_gamma_ev": 4.96, "failures": [], "structure_from_the_learned_potential": {"cubic_cell_side_angstrom": 11.422, "positions_angstrom": {"O": [[1.486, 9.016, 0.833], [0.721, 8.473, 7.435], [4.989, 2.309, 9.766], [9.835, 0.525, 4.634], [3.527, 10.747, 1.704], [6.591, 4.8, 1.337], [10.23, 3.794, 9.359], [2.051, 2.177, 9.779], [1.848, 6.237, 7.086], [8.502, 4.979, 2.779], [1.962, 10.723, 9.57], [4.083, 5.801, 2.397], [1.655, 4.919, 9.941], [7.597, 6.155, 5.041], [3.365, 8.739, 8.052], [8.116, 1.951, 2.482], [9.388, 1.964, 6.851], [4.811, 5.348, 10.042], [3.941, 4.199, 4.561], [10.087, 6.958, 5.695], [1.222, 11.098, 3.143], [8.056, 3.834, 8.06], [2.808, 0.314, 7.384], [7.493, 1.235, 8.288], [3.042, 8.133, 2.685], [5.346, 10.251, 3.718], [5.284, 10.686, 7.45], [9.448, 8.931, 8.632], [2.459, 2.588, 5.999], [8.25, 2.122, 10.51], [5.267, 5.34, 6.781], [11.315, 3.43, 0.927], [0.07, 2.404, 3.816], [1.496, 4.145, 2.607], [5.52, 7.576, 3.575], [10.426, 9.939, 3.073], [5.972, 0.756, 0.696], [10.415, 10.291, 11.208], [2.609, 1.959, 2.208], [7.941, 10.463, 2.392], [3.833, 4.107, 0.579], [0.777, 0.595, 5.795], [7.493, 10.597, 10.339], [10.701, 1.029, 9.199], [4.667, 10.734, 10.166], [5.993, 8.251, 6.616], [8.08, 7.521, 2.442], [6.423, 6.96, 0.278], [1.449, 6.48, 1.124], [3.025, 4.157, 7.983], [5.287, 2.53, 6.695], [8.05, 6.592, 7.824], [3.298, 6.825, 4.891], [7.255, 3.319, 4.737], [1.446, 9.307, 4.937], [8.694, 7.957, 11.327], [5.407, 2.855, 2.698], [0.371, 3.562, 7.224], [5.943, 9.228, 1.297], [6.79, 0.307, 5.535], [10.312, 9.568, 5.968], [10.002, 5.858, 0.792], [1.042, 0.715, 0.51], [3.31, 0.489, 4.782], [7.394, 9.226, 4.791], [3.92, 9.399, 5.49], [8.172, 5.426, 10.513], [10.948, 5.925, 3.274], [10.704, 6.197, 8.31], [9.903, 4.152, 5.234], [3.698, 7.41, 0.239], [10.494, 0.849, 1.831]], "Si": [[4.019, 7.009, 3.486], [2.43, 7.768, 1.162], [2.401, 0.998, 5.987]], "Ta": [[0.769, 2.214, 2.123], [4.996, 10.65, 0.634], [4.02, 3.808, 6.36], [10.421, 8.062, 7.228], [8.075, 6.191, 0.992], [5.817, 10.031, 5.628], [11.346, 10.48, 4.698], [9.203, 2.214, 8.888], [4.917, 5.873, 0.376], [1.05, 5.022, 8.216], [0.986, 0.768, 10.056], [6.651, 6.555, 6.568], [9.435, 5.68, 4.422], [6.874, 8.875, 2.999], [9.076, 0.387, 2.924], [8.948, 9.468, 10.388], [7.109, 3.475, 2.883], [3.722, 10.469, 8.478], [0.153, 5.246, 1.624], [8.988, 5.215, 8.921]], "Zr": [[7.218, 1.994, 6.36], [3.549, 3.689, 2.62], [2.495, 8.037, 6.318], [11.008, 2.469, 5.776], [0.227, 10.405, 1.426], [3.16, 10.287, 3.697], [6.534, 1.14, 10.124], [3.551, 3.692, 9.983]]}}, "structure_relaxed_by_dft": {"cubic_cell_side_angstrom": 11.371, "positions_angstrom": {"O": [[1.448, 8.966, 0.851], [0.721, 8.464, 7.434], [4.969, 2.295, 9.741], [9.789, 0.551, 4.645], [3.479, 10.667, 1.659], [6.538, 4.81, 1.361], [10.167, 3.78, 9.321], [2.049, 2.114, 9.762], [1.811, 6.22, 7.079], [8.511, 4.92, 2.715], [1.952, 10.606, 9.54], [4.077, 5.789, 2.376], [1.611, 4.865, 9.96], [7.598, 6.175, 4.975], [3.384, 8.69, 8.0], [8.078, 1.959, 2.503], [9.327, 1.982, 6.819], [4.764, 5.34, 9.974], [3.985, 4.18, 4.516], [10.11, 6.947, 5.633], [1.184, 11.102, 3.136], [7.97, 3.809, 8.017], [2.773, 0.372, 7.4], [7.45, 1.215, 8.259], [3.043, 8.112, 2.699], [5.325, 10.225, 3.664], [5.244, 10.702, 7.381], [9.389, 8.878, 8.614], [2.419, 2.622, 5.936], [8.224, 2.089, 10.487], [5.244, 5.356, 6.738], [11.305, 3.345, 0.871], [0.052, 2.39, 3.787], [1.506, 4.093, 2.577], [5.521, 7.525, 3.629], [10.337, 9.893, 3.101], [5.938, 0.71, 0.716], [10.405, 10.28, 11.106], [2.634, 1.901, 2.218], [7.897, 10.394, 2.315], [3.823, 4.099, 0.574], [0.775, 0.601, 5.788], [7.432, 10.517, 10.329], [10.656, 0.998, 9.123], [4.666, 10.665, 10.106], [5.989, 8.283, 6.584], [8.097, 7.457, 2.464], [6.425, 6.934, 0.249], [1.51, 6.431, 1.116], [2.978, 4.135, 7.965], [5.226, 2.541, 6.706], [8.026, 6.585, 7.753], [3.263, 6.754, 4.886], [7.181, 3.369, 4.745], [1.427, 9.283, 4.914], [8.704, 7.904, 11.321], [5.387, 2.775, 2.652], [0.353, 3.544, 7.213], [5.901, 9.102, 1.315], [6.763, 0.373, 5.448], [10.234, 9.55, 5.991], [9.989, 5.781, 0.716], [1.036, 0.662, 0.531], [3.322, 0.486, 4.799], [7.393, 9.245, 4.768], [3.904, 9.343, 5.434], [8.084, 5.373, 10.462], [10.941, 5.896, 3.188], [10.64, 6.168, 8.277], [9.862, 4.166, 5.196], [3.717, 7.452, 0.235], [10.406, 0.826, 1.829]], "Si": [[4.012, 6.973, 3.494], [2.438, 7.753, 1.17], [2.391, 1.028, 5.98]], "Ta": [[0.784, 2.144, 2.109], [4.977, 10.54, 0.63], [3.994, 3.838, 6.332], [10.377, 8.014, 7.208], [8.076, 6.146, 0.978], [5.787, 10.044, 5.582], [11.268, 10.453, 4.723], [9.171, 2.186, 8.853], [4.898, 5.877, 0.363], [1.026, 4.991, 8.215], [0.97, 0.705, 10.021], [6.625, 6.576, 6.492], [9.43, 5.694, 4.346], [6.87, 8.82, 2.988], [8.999, 0.374, 2.939], [8.913, 9.419, 10.361], [7.057, 3.473, 2.886], [3.699, 10.428, 8.44], [0.202, 5.177, 1.545], [8.912, 5.191, 8.865]], "Zr": [[7.17, 2.033, 6.354], [3.554, 3.651, 2.596], [2.471, 8.003, 6.288], [10.945, 2.471, 5.735], [0.175, 10.334, 1.446], [3.131, 10.267, 3.663], [6.506, 1.115, 10.103], [3.521, 3.666, 9.948]]}}, "run_times": ["melt and quench on the learned potential PET-MAD-S 1.6 (with VASP's single points, to correct its pressure), 6 runs (100 to 103 atoms): 6,705 to 8,490 s each on 4 vCPUs (AMD EPYC, Intel Xeon).", "r²SCAN+rVV10 relaxation in VASP, 6 runs (100 to 103 atoms): 458 to 1,474 s each on 16 vCPUs (AMD EPYC, Intel Xeon).", "r²SCAN response to a field in VASP, 4 runs (100 to 103 atoms): 1,286 to 2,913 s each on 16 vCPUs (AMD EPYC, Intel Xeon).", "r²SCAN+rVV10 force constants in VASP, 4 runs (100 to 103 atoms): 484 to 1,013 s each on 16 vCPUs (AMD EPYC, Intel Xeon).", "r²SCAN+rVV10 elastic constants in VASP, 6 runs (100 to 103 atoms): 869 to 1,639 s each on 16 vCPUs (AMD EPYC, Intel Xeon).", "HSE06 levels in VASP, 4 runs (100 to 103 atoms): 183 to 316 s each on 16 vCPUs (AMD EPYC, Intel Xeon).", "r²SCAN optical spectrum in VASP, 4 runs (100 to 103 atoms): 562 to 920 s each on 16 vCPUs (AMD EPYC, Intel Xeon)."]}